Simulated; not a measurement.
{"series": "Mn in place of Al at the grain boundaries of CoAl (CsCl type)", "what_changes": "the boundary", "about": "These values are gathered from the members' own records, and the series may have further members that aren't given here. A pair of members is compared in the methods that have both. The methods disagree on it if two put it in opposite orders, each by more than any stated margin, and it's otherwise too close to tell if one is within that margin. Signs are counted likewise. A percentage is null where the mean size is within the margin. Agreement between methods doesn't show that they're right.", "quantities": [{"quantity": "segregation energy, in eV: the guest's lowest form at the boundary less its lowest in the bulk, so negative where it's bound", "methods_and_checks": ["A guest is kept to its named sort of site, in the bulk too, though it may prefer another. In our tests on 6 cases in conducting compounds, twice the area moved the lowest segregation energy by 0.03 eV on average (3% of the mean size, and at most 0.05 eV), and the change in the work of separation by 0.02 eV on average (2% of the mean size, and at most 0.03 eV). Harder searches on other potentials found a form over 0.05 eV lower, in the bulk or at the boundary, in 1 of 20 random cases, and on the faces in 1 of 20. The wider cells were of NiAl, RuAl and TiN, the searches were in those, ZrN and TaN, and neither had a silicide or an antisite. Too few measurements could be compared to pass or fail our segregation energies in conducting compounds. Against the only one, a loosely measured free energy in NiAl, r²SCAN bound the guest too strongly, by 438% of the measured size."], "members": [{"member": "Σ3 (112)[1-10] symmetric tilt boundary"}, {"member": "Σ5 (310)[001] symmetric tilt boundary"}]}, {"quantity": "change in the ideal work of separation, in eV for each guest, when the boundary is parted into two free faces, with the guest in its lowest form on or just under either face", "methods_and_checks": ["A guest is kept to its named sort of site, in the bulk too, though it may prefer another. In our tests on 6 cases in conducting compounds, twice the area moved the lowest segregation energy by 0.03 eV on average (3% of the mean size, and at most 0.05 eV), and the change in the work of separation by 0.02 eV on average (2% of the mean size, and at most 0.03 eV). Harder searches on other potentials found a form over 0.05 eV lower, in the bulk or at the boundary, in 1 of 20 random cases, and on the faces in 1 of 20. The wider cells were of NiAl, RuAl and TiN, the searches were in those, ZrN and TaN, and neither had a silicide or an antisite. Too few measurements could be compared to pass or fail our changes to cohesion in conducting compounds. r²SCAN had the right sign for 0 of 2 guests that mechanical tests find to strengthen NiAl's boundaries, or for 2 of 2 with the guest left where the cut finds it. No other compound was checked."], "members": [{"member": "Σ3 (112)[1-10] symmetric tilt boundary"}, {"member": "Σ5 (310)[001] symmetric tilt boundary"}]}]}